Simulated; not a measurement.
{"formula": "KTl2UCl6", "space_group": "C2/m", "property": "magnetic ordering temperature, exchange couplings and magnons", "method": {"name": "r²SCAN+U (U = 1 eV on uranium) fit to collinear orders' energies, with a classical Monte Carlo", "program": "The DFT code and UppASD 6.0.2", "known_error": "Our tests had too few crystals with such spins to give its error."}, "notes": ["These values belong to the calculated collinear order, which may well not be the real one, and another order would have others.", "The couplings are from the energies of collinear orders, with the relaxed crystal held. 14 runs were made, in cells of up to 40 atoms. The k-meshes have 9 to 18 points.", "The remaining notes are on the crystal's structure and ground state.", "The ground state's moments on uranium are the spins alone, without the orbital moments that spin–orbit coupling brings. The real moments on uranium, and their order, may be quite different, or they may vanish.", "In our tests on UO₂, CeO₂ and CeF₃, the gap in r²SCAN+U was about 1 to 3 eV too narrow (against the measured gaps in Chen and Kaltsoyannis, J. Phys. Chem. C 126, 11426, 2022; Lukens et al., Chemical Science, 2023; and Itoh et al., Journal of Luminescence, 2009).", "With spin–orbit coupling a gap in r²SCAN+U is usually too narrow, so it needn't be nearer the real one than the gap without.", "r²SCAN+U can choose the wrong magnetic order, or give one to a crystal that really has none."], "caution": "Some of these results are doubtful; see the notes after them.", "values": {"curie_temperature_K": null}, "structure": {"cell": {"a": 13.272, "b": 7.755, "c": 7.972, "beta": 123.62}, "sites": [["K", "2a", 0, 0, 0], ["Tl", "4i", 0.2471, 0, 0.7144], ["U", "2d", 0, 0.5, 0.5], ["Cl", "4i", 0.2722, 0, 0.1484], ["Cl", "8j", 0.0778, 0.2534, 0.3447]], "relaxed_in": "r²SCAN+U (U = 1 eV on uranium)", "starting_structure": "a calculated one from the Alexandria database"}, "ground_state": {"method": "r²SCAN+U", "program": "dft", "energy_above_hull_meV_per_atom": 42, "magnetic_order": "ferromagnetic", "kind_of_order_is_decided_in_this_method": false}, "notes_on_the_results": {"notes": ["Because of the f moments of U, none of the figures below is given as a value.", "They are fitted to E = −Σ J e·e over pairs of unit vectors, so a positive J favours parallel spins. There are 4 couplings, out to 8.0 Å, which take in those of longer bonds. The fit misses the energies by 0.00 meV per spin, where those energies span 0.06 meV per spin. The spins are U 3.0 μB, by the orders' net moments. Spin–orbit coupling is left out, and the functional describes the f moments of U badly, so what follows may be far from the truth.", "No coupling reaches 0.01 meV, so its spins are as good as free, and there are no values.", "The remaining notes are on the crystal's structure and ground state.", "The magnetic order is undecided, since the lowest states are too close to rank with confidence. The spins lie 7.7 Å or more apart and hardly couple, so they would be paramagnetic at all but the lowest temperatures."]}, "run_times": {"this_property": ["r²SCAN+U single point, 10 runs (spin-polarised): from 13 s (20 atoms, 18 k-points) to 2.4 min (40 atoms, 12 k-points) on 16 vCPUs, summing to 7.8 min.", "r²SCAN+U single point, 4 runs (20 atoms, 15 k-points, spin-polarised): 32 to 88 s each on 4 vCPUs (Intel Xeon), summing to 3.5 min.", "Together these used 2.3 vCPU-hours."]}}